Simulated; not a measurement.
{"material": "HfO2 with Al on 12.5% of the cation sites and F on 6.25% of the anion sites, stress-free", "wanted": "its permittivity, stiffness and piezoelectric constants", "series": ["Fluorite oxides with 4 Al on cation sites and 4 F on anion sites, in a cell of 32 formula units, stress-free: the host changes", "HfO2 with n Al on cation sites and n F on anion sites, in a cell of 32 formula units, stress-free: the number n changes", "HfO2 with 4 X on cation sites and 4 F on anion sites, in a cell of 32 formula units, stress-free: the element X changes"], "method": "Plane-wave PAW DFT in our DFT code, at 0 K, in a neutral periodic cell of 32 formula units, Hf28Al4O60F4, with a smooth cutoff centred at 570 eV (510 in HSE06). Structures were searched with the learned potential PET-MAD, and relaxed on the forces of r²SCAN+rVV10. The cations are in one fixed quasi-random arrangement. Vacancies and guest anions are on the lowest sites that a search of each stress-free phase found. The search for the tetragonal phase leans against forms in which Hf and Zr lose their eighth bond, so such a form can lie lower. The cell's edges are relaxed and its angles held, but for the monoclinic one. Values in r²SCAN, PBEsol, LDA and HSE06 are each relaxed again in that functional, on its own lattice. Gaps are between the last filled and the first empty level on four k-points that include Γ, after a search for lower electronic states. Optical permittivities and Born charges are by perturbation theory, on k-points that our DFT code refines. The ions' harmonic response, the stiffness and the Berry phases are by finite differences on the k-point (¼, ¼, ¼), and in HSE06 on those four points.", "definitions": "Permittivities are relative and at fixed strain, stiffnesses are at fixed field, and piezoelectric constants are the proper ones. All are those of one domain, with no part from moving walls, hopping defects or a change of phase. Axes 1, 2 and 3 are x, y and z, which lie along or near each cell's a, b and c. In the polar phase a is the long axis, and c points along the polarisation as counted from the fluorite structure. The tetragonal phase has a cell like the fluorite's, and its fourfold axis is that of its largest shift, which is usually a. d33f is along c, with the plane across it clamped. A mean is a third of the trace. The effective polar frequency is that at which one vibration with all the Born charges' strength would give the ions' part of the permittivity. The shifts are means along axis 3, for a field or a strain along it, and linearity is tested only there. Coordinations are Hoppe's effective ones.", "known_errors": ["Mean errors of r²SCAN+rVV10 against measurements at room temperature, with marks that were set beforehand: monoclinic and polar fluorites' static permittivity, 17% on 4 values (mark 25%); bulk yttria-stabilised zirconia's static permittivity, 21% on 4 values (mark 20%) and 44% on 1 change with doping, which misses; doped tetragonal and cubic films' static permittivity, 41% on 6 values (mark 25%), which misses; yttria-stabilised zirconia's optical permittivity, 9% on 1 value (mark 10%).", "For HfO2 and its alloys alone, the sizes were off by these amounts: static permittivity −31 to +145% (8 values).", "For ZrO2 and its alloys alone, the sizes were off by these amounts: static permittivity −11 to +27% (6 values); optical permittivity +9% (1 value).", "Laboratories differ by up to about half on these permittivities. Stiffnesses, piezoelectric constants, strained films and uncompensated vacancies weren't checked against measurements.", "Against denser k-meshes, in one or two doped cells, the semilocal permittivities, stiffnesses and e33 moved by 0.2% at most, and the shears' e by under 2%, but the one k-point splits tetragonal HfO2's two equal principal values by up to 6%.", "In 16 polar cells VASP, along our DFT code's patterns of shifts, differed on average by 2.9% in the ions' part of ε33, 3.7% in e33 and 0.6% in C33.", "In 3 doped hafnias, the standard deviation between two or three quasi-random arrangements was 0 to 2% in the monoclinic phase's mean static permittivity, 1 to 5% in the polar one's, 18 to 39% in the tetragonal one's and 7 to 43% in e33.", "In 5 doped zirconias, the standard deviation between two or three quasi-random arrangements was 0 to 1% in the monoclinic phase's mean static permittivity, 1 to 10% in the polar one's, 2 to 7% in the tetragonal one's and 3 to 32% in e33."], "doubts": ["Some of these results are doubtful; see the notes after them."], "phases": {"polar orthorhombic (Pca2₁)": {"mean_static_permittivity": {"r²SCAN+rVV10": 21.5, "r²SCAN": 22.5, "PBEsol": 22.5, "LDA": 21.0, "HSE06": 22.3}, "static_permittivity_11_22_33": {"r²SCAN+rVV10": [17.8, 21.2, 25.4], "r²SCAN": [18.2, 22.4, 27.0], "PBEsol": [19.0, 22.6, 26.0], "LDA": [18.2, 21.4, 23.5], "HSE06": [17.9, 21.9, 27.0]}, "mean_optical_permittivity": {"r²SCAN+rVV10": 4.43, "r²SCAN": 4.4, "PBEsol": 4.81, "LDA": 4.84, "HSE06": 4.15}, "e33_C_per_m2": {"r²SCAN+rVV10": -1.67, "r²SCAN": -1.9, "PBEsol": -1.53, "LDA": -1.41, "HSE06": -2.24}, "e31_C_per_m2": {"r²SCAN+rVV10": -3.15, "r²SCAN": -3.57, "PBEsol": -2.93, "LDA": -2.24, "HSE06": -3.95}, "e32_C_per_m2": {"r²SCAN+rVV10": -1.96, "r²SCAN": -1.91, "PBEsol": -1.84, "LDA": -1.67, "HSE06": -1.92}, "e15_C_per_m2": {"r²SCAN+rVV10": -0.58, "r²SCAN": -0.73, "PBEsol": -0.55, "LDA": -0.39, "HSE06": -0.84}, "e24_C_per_m2": {"r²SCAN+rVV10": 0.45, "r²SCAN": 0.39, "PBEsol": 0.49, "LDA": 0.51, "HSE06": 0.26}, "d33_pm_per_V": {"r²SCAN+rVV10": -1.7, "r²SCAN": -3.1, "PBEsol": -1.5, "LDA": -1.4, "HSE06": -5.5}, "d31_pm_per_V": {"r²SCAN+rVV10": -10.5, "r²SCAN": -14.6, "PBEsol": -9.7, "LDA": -5.8, "HSE06": -20.8}, "d32_pm_per_V": {"r²SCAN+rVV10": -2.1, "r²SCAN": -0.8, "PBEsol": -2.0, "LDA": -2.1, "HSE06": 0.8}, "d15_pm_per_V": {"r²SCAN+rVV10": -9.4, "r²SCAN": -15.7, "PBEsol": -9.2, "LDA": -5.6, "HSE06": -24.7}, "d24_pm_per_V": {"r²SCAN+rVV10": 4.9, "r²SCAN": 4.1, "PBEsol": 6.0, "LDA": 6.0, "HSE06": 1.9}, "d33f_pm_per_V": {"r²SCAN+rVV10": -4.3, "r²SCAN": -5.11, "PBEsol": -4.13, "LDA": -3.57, "HSE06": -6.32}, "C11_C22_C33_GPa": {"r²SCAN+rVV10": [283, 367, 388], "r²SCAN": [239, 364, 372], "PBEsol": [278, 351, 371], "LDA": [337, 374, 393], "HSE06": [199, 363, 355]}, "C23_C13_C12_GPa": {"r²SCAN+rVV10": [125, 72, 102], "r²SCAN": [121, 47, 92], "PBEsol": [121, 75, 102], "LDA": [132, 100, 127], "HSE06": [114, 20, 82]}, "C44_C55_C66_GPa": {"r²SCAN+rVV10": [84, 64, 106], "r²SCAN": [82, 47, 97], "PBEsol": [78, 62, 100], "LDA": [83, 75, 105], "HSE06": [82, 35, 94]}, "Hill_bulk_and_shear_moduli_GPa": {"r²SCAN+rVV10": [178, 96], "r²SCAN": [159, 87], "PBEsol": [174, 91], "LDA": [201, 100], "HSE06": [139, 80]}, "gap_eV": {"r²SCAN+rVV10": 4.95, "r²SCAN": 5.02, "PBEsol": 4.36, "LDA": 4.29, "HSE06": 6.21}, "lattice_constants_A": {"r²SCAN+rVV10": [5.25, 4.968, 5.034], "r²SCAN": [5.281, 4.98, 5.05], "PBEsol": [5.245, 4.971, 5.034], "LDA": [5.186, 4.93, 4.988], "HSE06": [5.289, 4.983, 5.055]}, "what_explains_them_in_r²SCAN+rVV10": {"volume_per_cation_site_A3": 32.83, "density_g_per_cm3": 9.708, "by_element": {"Al": {"coordination": 5.5, "bond_A": 1.932, "bader_charge_e": 2.6, "mean_born_charge_e": 3.35, "shift_against_O_pm_per_MV_per_cm": 0.51, "shift_against_O_pm_per_percent_of_strain": -0.41}, "Hf": {"coordination": 6.5, "bond_A": 2.114, "bader_charge_e": 2.73, "mean_born_charge_e": 5.1, "shift_against_O_pm_per_MV_per_cm": 0.9, "shift_against_O_pm_per_percent_of_strain": -1.2}, "O": {"coordination": 3.2, "bond_A": 2.086, "bader_charge_e": -1.39, "mean_born_charge_e": -2.5}, "F": {"coordination": 2.1, "bond_A": 2.116, "bader_charge_e": -0.83, "mean_born_charge_e": -1.49, "shift_against_O_pm_per_MV_per_cm": -1.18, "shift_against_O_pm_per_percent_of_strain": 0.07}}, "largest_shear_stress_that_the_held_shape_leaves_GPa": 1.6, "anions'_mean_polar_shift_A": 0.233, "vacancies'_and_guest_anions'_sites": [{"what": "F", "bonded_sites": ["Hf", "Hf", "Hf"], "nearest_dopant_A": 4.4}, {"what": "F", "bonded_sites": ["Al", "Hf", "Hf"], "nearest_dopant_A": 2.1}, {"what": "F", "bonded_sites": ["Al", "Hf", "Hf"], "nearest_dopant_A": 2.1}, {"what": "F", "bonded_sites": ["Al", "Hf", "Hf"], "nearest_dopant_A": 2.0}], "effective_polar_frequency_per_cm": 296, "ions'_part_of_the_permittivity_33": {"linear": 21.0, "between fields of ±1 MV/cm": 21.0}, "with_the_ions_clamped": {"e33_C_per_m2": 0.48, "C33_GPa": 454}, "ions'_part_of_e33_C_per_m2": {"linear": -2.15, "between strains of ±0.5%": -2.16}}}, "tetragonal (P4₂/nmc)": {"mean_static_permittivity": {"r²SCAN+rVV10": 33.3, "r²SCAN": 29.7, "PBEsol": 49.5, "LDA": 30.6, "HSE06": 27.7}, "static_permittivity's_principal_values": {"r²SCAN+rVV10": [17.7, 39.8, 42.4], "r²SCAN": [17.9, 33.1, 38.1], "PBEsol": [19.0, 43.1, 86.5], "LDA": [18.6, 35.9, 37.4], "HSE06": [17.9, 30.1, 35.1]}, "mean_optical_permittivity": {"r²SCAN+rVV10": 4.44, "r²SCAN": 4.41, "PBEsol": 4.81, "LDA": 4.84, "HSE06": 4.16}, "gap_eV": {"r²SCAN+rVV10": 4.92, "r²SCAN": 4.96, "PBEsol": 4.34, "LDA": 4.26, "HSE06": 6.12}, "lattice_constants_A": {"r²SCAN+rVV10": [5.191, 5.002, 5.037], "r²SCAN": [5.219, 5.014, 5.053], "PBEsol": [5.19, 5.004, 5.036], "LDA": [5.119, 4.964, 4.996], "HSE06": [5.217, 5.018, 5.055]}, "share_of_Hf_and_Zr_with_eight_bonds_of_those_that_vacancies_allow": {"r²SCAN+rVV10": 0.61, "r²SCAN": 0.46, "PBEsol": 0.57, "LDA": 0.68, "HSE06": 0.46}, "no_value": {"r²SCAN+rVV10": "It's unstable against some strain, so nothing that rests on its stiffness is given."}, "what_explains_them_in_r²SCAN+rVV10": {"volume_per_cation_site_A3": 32.7, "density_g_per_cm3": 9.747, "by_element": {"Al": {"coordination": 4.8, "bond_A": 1.849, "bader_charge_e": 2.6, "mean_born_charge_e": 3.3, "shift_against_O_pm_per_MV_per_cm": 1.24}, "Hf": {"coordination": 6.4, "bond_A": 2.122, "bader_charge_e": 2.74, "mean_born_charge_e": 5.11, "shift_against_O_pm_per_MV_per_cm": 1.8}, "O": {"coordination": 3.1, "bond_A": 2.08, "bader_charge_e": -1.39, "mean_born_charge_e": -2.51}, "F": {"coordination": 1.7, "bond_A": 1.975, "bader_charge_e": -0.85, "mean_born_charge_e": -1.47, "shift_against_O_pm_per_MV_per_cm": 1.06}}, "largest_shear_stress_that_the_held_shape_leaves_GPa": 1.2, "anions'_mean_tetragonal_shift_along_a_b_c_A": [0.33, 0.02, 0.06], "vacancies'_and_guest_anions'_sites": [{"what": "F", "bonded_sites": ["Al", "Al", "Hf", "Hf"], "nearest_dopant_A": 2.1}, {"what": "F", "bonded_sites": ["Al", "Al", "Hf", "Hf"], "nearest_dopant_A": 2.1}, {"what": "F", "bonded_sites": ["Al", "Al", "Hf", "Hf"], "nearest_dopant_A": 2.1}, {"what": "F", "bonded_sites": ["Hf", "Hf", "Hf", "Hf"], "nearest_dopant_A": 4.0}], "effective_polar_frequency_per_cm": 226, "ions'_part_of_the_permittivity_33": {"linear": 37.1, "between fields of ±1 MV/cm": 39.7}}}, "monoclinic (P2₁/c)": {"mean_static_permittivity": {"r²SCAN+rVV10": 16.8, "r²SCAN": 17.2, "PBEsol": 17.6, "LDA": 16.8, "HSE06": 16.9}, "static_permittivity's_principal_values": {"r²SCAN+rVV10": [14.1, 17.3, 19.0], "r²SCAN": [14.4, 17.8, 19.4], "PBEsol": [14.9, 18.2, 19.8], "LDA": [14.2, 17.4, 18.8], "HSE06": [14.4, 17.5, 18.9]}, "mean_optical_permittivity": {"r²SCAN+rVV10": 4.3, "r²SCAN": 4.28, "PBEsol": 4.65, "LDA": 4.67, "HSE06": 4.04}, "Hill_bulk_and_shear_moduli_GPa": {"r²SCAN+rVV10": [214, 92]}, "gap_eV": {"r²SCAN+rVV10": 4.74, "r²SCAN": 4.77, "PBEsol": 4.11, "LDA": 4.05, "HSE06": 5.92}, "lattice_constants_A": {"r²SCAN+rVV10": [5.312, 5.062, 5.088], "r²SCAN": [5.329, 5.075, 5.097], "PBEsol": [5.303, 5.061, 5.101], "LDA": [5.248, 5.016, 5.065], "HSE06": [5.331, 5.082, 5.096]}, "what_explains_them_in_r²SCAN+rVV10": {"angles_deg": [90.0, 90.0, 98.0], "volume_per_cation_site_A3": 33.87, "density_g_per_cm3": 9.409, "by_element": {"Al": {"coordination": 5.1, "bond_A": 1.881, "bader_charge_e": 2.6, "mean_born_charge_e": 3.34, "shift_against_O_pm_per_MV_per_cm": 0.55}, "Hf": {"coordination": 6.5, "bond_A": 2.114, "bader_charge_e": 2.73, "mean_born_charge_e": 5.04, "shift_against_O_pm_per_MV_per_cm": 0.51}, "O": {"coordination": 3.2, "bond_A": 2.08, "bader_charge_e": -1.39, "mean_born_charge_e": -2.48}, "F": {"coordination": 2.1, "bond_A": 2.083, "bader_charge_e": -0.85, "mean_born_charge_e": -1.47, "shift_against_O_pm_per_MV_per_cm": -0.14}}, "largest_shear_stress_that_the_held_shape_leaves_GPa": 0.3, "vacancies'_and_guest_anions'_sites": [{"what": "F", "bonded_sites": ["Al", "Hf", "Hf"], "nearest_dopant_A": 2.0}, {"what": "F", "bonded_sites": ["Al", "Hf", "Hf"], "nearest_dopant_A": 2.1}, {"what": "F", "bonded_sites": ["Al", "Al", "Hf", "Hf"], "nearest_dopant_A": 2.1}, {"what": "F", "bonded_sites": ["Al", "Hf", "Hf"], "nearest_dopant_A": 2.0}], "effective_polar_frequency_per_cm": 340, "ions'_part_of_the_permittivity_33": {"linear": 12.9, "between fields of ±1 MV/cm": 12.9}}}}, "changes": {"from": "HfO2, stress-free", "the polar phase's mean static permittivity": {"r²SCAN+rVV10": 0.6, "r²SCAN": 0.9, "PBEsol": 0.2, "LDA": -0.1, "HSE06": 1.5, "methods_agree_on_the_sign": "too close to tell"}, "the polar phase's e33, in C/m²": {"r²SCAN+rVV10": -0.27, "r²SCAN": -0.63, "PBEsol": -0.19, "LDA": 0.06, "HSE06": -0.94, "methods_agree_on_the_sign": "no"}, "the polar phase's d33 with its plane clamped, in pm/V": {"r²SCAN+rVV10": -0.88, "r²SCAN": -2.01, "PBEsol": -0.71, "LDA": 0.07, "HSE06": -3.21, "methods_agree_on_the_sign": "no"}, "the tetragonal phase's mean static permittivity": {"r²SCAN+rVV10": -46.3, "r²SCAN": -92.4, "PBEsol": -35.9, "LDA": -25.6, "HSE06": -53.6, "methods_agree_on_the_sign": "yes"}, "the monoclinic phase's mean static permittivity": {"r²SCAN+rVV10": -0.5, "r²SCAN": -0.4, "PBEsol": -0.6, "LDA": -0.7, "HSE06": -0.1, "methods_agree_on_the_sign": "too close to tell"}}, "r²SCAN+rVV10_structure_of_the_polar_phase": {"cell_A": [[10.5, 0.0, 0.0], [0.0, 9.937, 0.0], [0.0, 0.0, 10.069]], "fractional_positions": {"Al": "0.9682 0.0002 0.9861; 0.7895 0.5006 0.7409; 0.4617 0.5060 0.4890; 0.5003 0.3096 0.2746", "Hf": "0.9924 0.9858 0.4994; 0.0159 0.7631 0.7569; 0.0179 0.7589 0.2474; 0.9813 0.4879 0.9969; 0.9899 0.4946 0.4995; 0.0142 0.2565 0.7507; 0.0159 0.2489 0.2460; 0.7610 0.9838 0.7593; 0.7764 0.9831 0.2397; 0.7335 0.7419 0.9893; 0.7357 0.7492 0.4982; 0.7671 0.4894 0.2539; 0.7366 0.2625 0.0016; 0.7271 0.2859 0.5171; 0.4869 0.9782 0.9900; 0.4942 0.9905 0.5090; 0.5194 0.7320 0.7378; 0.5203 0.7574 0.2501; 0.4770 0.4835 0.0127; 0.5183 0.2659 0.7550; 0.2688 0.9920 0.7530; 0.2661 0.9893 0.2407; 0.2324 0.7552 0.9987; 0.2382 0.7606 0.5020; 0.2687 0.4892 0.7508; 0.2581 0.4909 0.2510; 0.2294 0.2478 0.0014; 0.2378 0.2596 0.5013", "O": "0.8613 0.8579 0.8797; 0.8860 0.8638 0.6269; 0.8682 0.8502 0.3745; 0.9022 0.8684 0.1213; 0.9303 0.5931 0.8208; 0.8213 0.5891 0.5749; 0.9352 0.5885 0.3213; 0.8161 0.5850 0.0770; 0.8539 0.3642 0.8721; 0.8948 0.3598 0.6251; 0.8592 0.3550 0.3780; 0.8850 0.3519 0.1261; 0.9288 0.0908 0.8228; 0.9326 0.0884 0.3290; 0.8199 0.0916 0.0697; 0.6116 0.8747 0.8653; 0.6392 0.8887 0.6199; 0.6180 0.9032 0.3689; 0.6435 0.8867 0.1155; 0.6873 0.6374 0.8149; 0.5658 0.6439 0.5601; 0.6863 0.6606 0.3193; 0.5688 0.6499 0.0752; 0.5962 0.3709 0.9073; 0.6630 0.3909 0.6699; 0.5982 0.3973 0.4053; 0.6277 0.3755 0.1562; 0.6794 0.1465 0.8350; 0.5802 0.1591 0.5780; 0.3614 0.8545 0.8756; 0.3914 0.8556 0.6260; 0.3717 0.8771 0.3744; 0.3943 0.8524 0.1232; 0.4303 0.5862 0.8329; 0.3238 0.5956 0.5749; 0.4304 0.5961 0.3244; 0.3107 0.5859 0.0751; 0.3566 0.3519 0.8806; 0.3991 0.3681 0.6257; 0.3619 0.3709 0.3840; 0.3861 0.3487 0.1413; 0.4355 0.0893 0.8209; 0.3262 0.0936 0.5702; 0.3269 0.0865 0.0695; 0.1037 0.8987 0.8909; 0.1393 0.8952 0.6304; 0.1183 0.8955 0.3789; 0.1525 0.8743 0.1390; 0.1815 0.6604 0.8192; 0.0701 0.6640 0.5729; 0.1833 0.6582 0.3294; 0.0652 0.6523 0.0721; 0.1108 0.3912 0.8742; 0.1412 0.3940 0.6236; 0.1114 0.3877 0.3731; 0.1329 0.3844 0.1234; 0.1832 0.1587 0.8185; 0.0676 0.1568 0.5708; 0.1924 0.1588 0.3196; 0.0665 0.1364 0.0707", "F": "0.8175 0.0995 0.5754; 0.6951 0.1572 0.3287; 0.5727 0.1425 0.0772; 0.4586 0.1356 0.3217"}}, "notes_on_the_results": {"doubts": ["Of two searches for the stress-free polar phase, before any neutral vacancy was added, the less distorted cell was kept, which lay 10% of the way to another phase or variant. The other, at 33%, was 12 meV per formula unit lower in r²SCAN+rVV10.", "The polar phase's softest strain has a modulus of 63 GPa in r²SCAN+rVV10, 47 GPa in r²SCAN, 61 GPa in PBEsol, 73 GPa in LDA and 35 GPa in HSE06, so the constants d that involve it are uncertain.", "In every method the tetragonal cell has distorted with the cell's own period, and only 46 to 68% of the Hf and Zr that could have eight bonds keep them. That can halve its permittivity.", "In r²SCAN+rVV10 the tetragonal cell would deform if it were wholly free, so its permittivity is only that of a held cell. The other methods weren't tested for that.", "The methods disagree widely on the tetragonal phase's mean static permittivity: from 27.7 to 49.5."]}, "run_times": ["one phase's search with PET-MAD, and its r²SCAN+rVV10 relaxations in our DFT code, 6 runs (96 atoms): 1,399 to 7,195 s each on 8 vCPUs (AMD EPYC).", "r²SCAN+rVV10 relaxations and responses to fields and strains, for 3 phases, in our DFT code (96 atoms): 4,560 s on 16 vCPUs (Intel Xeon).", "the phases relaxed again in r²SCAN, in our DFT code, with steps from PET-MAD (96 atoms): 270 s on 8 vCPUs (AMD EPYC).", "r²SCAN relaxations and responses to fields and strains, for 3 phases, in our DFT code (96 atoms): 2,399 s on 16 vCPUs (AMD EPYC).", "the phases relaxed again in PBEsol, in our DFT code, with steps from PET-MAD (96 atoms): 175 s on 8 vCPUs (AMD EPYC).", "PBEsol relaxations and responses to fields and strains, for 3 phases, in our DFT code (96 atoms): 1,655 s on 16 vCPUs (AMD EPYC).", "the phases relaxed again in LDA, in our DFT code, with steps from PET-MAD (96 atoms): 240 s on 8 vCPUs (AMD EPYC).", "LDA relaxations and responses to fields and strains, for 3 phases, in our DFT code (96 atoms): 947 s on 16 vCPUs (AMD EPYC).", "HSE06 relaxations and responses to fields and strains, for 3 phases, in our DFT code (96 atoms): 468 s on one H200."]}